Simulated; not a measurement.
{"film": "amorphous HfSiO₄", "guest": "Mn", "charge": "0", "method": "Plane-wave PAW DFT in our DFT code, at Γ, in fixed periodic cells with one added atom of the guest. Many starts were proposed by a learned potential, and r²SCAN found every structure here, with a cutoff of 330 eV, coarse grids and a held total spin. Energies are single points at those structures, with a free spin and the program's search for lower electronic states, in r²SCAN, r²SCAN+rVV10 and PBEsol at 570 eV, and in HSE06 and DD-PBE0 at 510 eV. (The cutoffs are smooth, and the program's warnings quote their upper ends, 10% higher.) Another method may prefer another site, spin or path than r²SCAN's. DD-PBE0 is PBE0 with 1/ε∞ of exact exchange, here 0.33. A full shell with a wide gap was tested for a magnetic state only in r²SCAN. There is no spin–orbit coupling, and no thermal or zero-point term. A cell's highest filled and lowest empty Kohn–Sham levels are given where they lie at the guest, shifted for its images, which can put them outside the gap.", "cells": "The film is modelled by 6 periodic cells, with no surface, which were chosen from 8 for a low energy, a wide gap and few dangling bonds. First the learned potential PET-MAD-S 1.6 quenched them from the melt at a median rate of about 70 K/ps, with springs to keep hot anions from pairing. r²SCAN, in an earlier build of our DFT code, then aged each by keeping whichever of over 100 local disturbances lowered it, and r²SCAN+rVV10 relaxed it to zero stress. This record uses 3 of them.", "check_against_measurements": "This film and charge haven't been checked. In the method's main check, which it missed, singly charged ions' barriers in SiO₂ and As₂Se₃ were about a quarter too low. Six looser comparisons were from 56% too low to 31% too high, and four disputed or doubtful measurements were missed by factors of 2 to 9.", "known_errors": "Cells' barriers scatter by a median 21% of their mean. A missed chain leaves a barrier too high, and a missed site too low. Searched twice as hard from another seed, 11 barriers under 2.8 eV moved by a mean of 7% (37% at worst). Higher ones are usually too high: 11 moved by a mean of 12% (39% at worst), mostly downwards. The RPA, at r²SCAN's structures, differed from 113 full shells' barriers by a mean of 4%, and VASP's r²SCAN from 14 barriers by 1%. In cells four times as large, 9 barriers at charge +1 moved by a mean of 1.4%, and 3 other saddles weren't found again. Real films have rarer and deeper traps, and other defects, than a few small cells do.", "film_alone": {"atoms_in_a_cell": {"Hf": 18, "O": 72, "Si": 18}, "density_g_per_cm3": 5.52, "r²SCAN_permittivity_at_Γ_as_a_median_of_three_cells": {"static": 8.7, "optical": 3.03}, "gap_at_Γ_eV": {"r²SCAN": 4.81, "r²SCAN+rVV10": 4.77, "PBEsol": 4.25, "HSE06": 5.96, "DD-PBE0": 7.52}}, "definitions": "A cell's barrier is the highest top on the lowest chain of hops found that takes the guest from its lowest site to a site at least 10 Å away, and counts from the lowest site. The search, in r²SCAN, pulled the guest from the low sites in many directions, ran elastic bands between some of them, converged the saddles that mattered, and relaxed to both sides of each. The other methods were run only at the first site and r²SCAN's one or two highest tops, so they can miss their own highest. It's that atom's own barrier, with no field and no other defect. The charge is the whole cell's, and the barrier has no correction for its images. The film's strain energy is that of its atoms as they stand, with the guest taken away, over the untouched film. Its lasting change compares the last site with the first, each emptied and relaxed. Two of the film's atoms count as bonded up to 0.33 Å over their covalent radii's sum, unless both are Si, Ge, B or P and they share two or more N, O or C neighbours. A bond is listed as broken or made only if their distance also changes by over 0.5 Å, and a metal's contacts with metals, Si or Ge aren't listed.", "this_charge's_mean_energy_over_the_stablest_at_mid-gap_eV": {"r²SCAN": 1.94, "HSE06": 2.45}, "mean_barrier_eV": {"r²SCAN": 1.98, "r²SCAN+rVV10": 1.97, "PBEsol": 1.84, "HSE06": 2.1, "DD-PBE0": 2.19}, "methods_spread_percent_of_r²SCAN's": 18, "methods_agree_on_the_cells'_order": true, "rates": {"about": "log₁₀ of the rate a second of such a move, from each method's mean barrier, with an assumed prefactor of 10¹³ a second, no field, and the film and the charge unchanged. An error of 0.2 eV is 1.5 powers of ten at 400 °C.", "100 °C": {"r²SCAN": -13.7, "r²SCAN+rVV10": -13.6, "PBEsol": -11.9, "HSE06": -15.4, "DD-PBE0": -16.6, "r²SCAN's_slowest_and_fastest_cells": [-24.7, -6.6]}, "400 °C": {"r²SCAN": -1.8, "r²SCAN+rVV10": -1.7, "PBEsol": -0.8, "HSE06": -2.7, "DD-PBE0": -3.4, "r²SCAN's_slowest_and_fastest_cells": [-7.9, 2.1]}}, "by_cell": {"cell 1": {"search": "4 paths that a learned potential proposed, 670 pulls (34 of them drawing together atoms of the film that had lost a bond) and 14 bands met 156 sites and 49 converged saddles, in 19,804 force calls, of which the last 7,245 gained little or nothing.", "barrier_eV": {"r²SCAN": 2.79, "r²SCAN+rVV10": 2.73, "PBEsol": 2.55, "HSE06": 2.91, "DD-PBE0": 2.97}, "r²SCAN": {"lowest_site": {"film's_bonds_changed": {"broken": {"Hf–O": 2, "Si–O": 2}, "made": {"Hf–O": 2, "Si–O": 1}}, "neighbours_Å": "O 2.21, O 2.25, O 2.30, Si 2.55", "guest's_Bader_charge_e": 1.29, "cell's_moment_μB": 5.0, "guest's_Hirshfeld_moment_μB": 4.66, "highest_filled_level": {"over_the_film's_valence_edge_eV": 1.85, "share_on_the_guest": 0.33}, "lowest_empty_level": {"over_the_film's_valence_edge_eV": 4.51, "share_on_the_guest": 0.74}, "film's_strain_energy_eV": 4.72, "atoms_within_3.6_Å_of_the_guest_xyz": "O -0.69 -2.05 0.43; O -2.07 0.63 -0.61; O 0.50 1.36 -1.78; Si 1.21 1.69 1.47; O 0.11 -1.08 2.67; O 2.17 -0.60 -1.87; Si 1.06 0.17 -2.74; O -0.27 -0.72 -2.93; Si -2.78 1.16 0.78; O -2.04 0.91 2.22; O 1.63 2.91 0.44; Si -0.79 -2.47 2.15; O -0.04 2.57 2.24"}, "highest_top": {"distance_from_the_lowest_site_Å": 7.6, "film's_bonds_changed_since_then": {"broken": {"Si–O": 1}}, "neighbours_Å": "O 1.99, O 2.04, O 2.18, O 2.19, O 2.44", "guest's_Bader_charge_e": 1.47, "cell's_moment_μB": 5.0, "guest's_Hirshfeld_moment_μB": 4.46, "lowest_empty_level": {"over_the_film's_valence_edge_eV": 4.0, "share_on_the_guest": 0.51}, "film's_strain_energy_eV": 8.47, "atoms_within_3.6_Å_of_the_guest_xyz": "O -1.93 0.49 -0.13; O 1.22 -1.61 0.21; O 0.33 2.14 0.23; O 0.39 1.00 -1.92; O -0.65 -1.47 1.83; Hf -1.23 2.23 -1.15; Si 0.27 -2.62 1.10; O -1.07 -1.15 -2.40; Hf 2.15 1.80 -1.10; Si 2.44 -1.59 -0.91; O 2.93 -0.06 -0.86; O -2.49 -1.95 -0.16; Hf -2.70 -0.64 1.55; O -1.26 0.91 2.85; O 2.69 1.90 1.12; Hf -2.89 -0.77 -1.81; O 1.86 -1.98 -2.33; O -2.17 1.12 -2.64"}, "hops": [{"top_eV": 1.34, "neighbours_at_the_top_Å": "O 1.92, O 2.03, O 2.42, O 2.53, O 2.62", "next_site_eV": 0.67, "neighbours_there_Å": "O 2.12, O 2.16, O 2.17, O 2.18, O 2.25, O 2.44", "guest_moves_Å": 5.1, "film's_largest_move_Å": 0.6, "lesser_sites_passed": 1}, {"top_eV": 1.78, "neighbours_at_the_top_Å": "O 1.98, O 2.04, O 2.13, O 2.53, O 2.60", "next_site_eV": 1.25, "neighbours_there_Å": "O 2.03, O 2.08, O 2.20, O 2.33, O 2.36", "guest_moves_Å": 2.2, "film's_largest_move_Å": 1.0}, {"top_eV": 2.48, "neighbours_at_the_top_Å": "O 2.01, O 2.04, O 2.06, O 2.53", "next_site_eV": 1.04, "neighbours_there_Å": "O 2.01, O 2.09, O 2.25, O 2.41", "guest_moves_Å": 5.9, "film's_largest_move_Å": 0.9, "lesser_sites_passed": 5}, {"top_eV": 2.36, "neighbours_at_the_top_Å": "O 2.07, O 2.09, O 2.10, O 2.46, O 2.50", "next_site_eV": 1.71, "neighbours_there_Å": "O 2.17, O 2.20, O 2.24, O 2.25, O 2.36, O 2.43, O 2.60", "guest_moves_Å": 4.2, "film's_largest_move_Å": 0.8, "lesser_sites_passed": 4}, {"top_eV": 2.79, "neighbours_at_the_top_Å": "O 1.99, O 2.04, O 2.18, O 2.19, O 2.44", "next_site_eV": 1.99, "neighbours_there_Å": "O 1.96, O 2.11, O 2.14, O 2.15, O 2.44, O 2.45", "guest_moves_Å": 2.9, "film's_largest_move_Å": 1.2}, {"top_eV": 2.59, "neighbours_at_the_top_Å": "O 1.86, O 2.09, O 2.18, O 2.21, O 2.46", "next_site_eV": 0.0, "neighbours_there_Å": "O 2.21, O 2.25, O 2.30, Si 2.55", "guest_moves_Å": 4.9, "film's_largest_move_Å": 1.1, "lesser_sites_passed": 1}], "film's_bonds_changed_at_the_end": "none", "lasting_change_in_the_film_eV": 0.0}}, "cell 2": {"search": "557 pulls and 25 bands met 144 sites and 35 converged saddles, in 16,870 force calls, of which the last 3,591 gained little or nothing.", "barrier_eV": {"r²SCAN": 1.7, "r²SCAN+rVV10": 1.7, "PBEsol": 1.61, "HSE06": 1.95, "DD-PBE0": 2.12}, "r²SCAN": {"lowest_site": {"film's_bonds_changed": {"broken": {"Si–O": 1}, "made": {"Hf–O": 1}}, "neighbours_Å": "O 1.99, O 2.05, O 2.21, O 2.34, O 2.35", "guest's_Bader_charge_e": 1.52, "cell's_moment_μB": 5.0, "guest's_Hirshfeld_moment_μB": 4.55, "highest_filled_level": {"over_the_film's_valence_edge_eV": 1.79, "share_on_the_guest": 0.06}, "film's_strain_energy_eV": 7.75, "atoms_within_3.6_Å_of_the_guest_xyz": "O 1.50 0.63 1.15; O -0.27 1.58 -1.29; O -1.47 0.59 1.54; O -1.80 -1.49 -0.11; O 0.49 -2.21 -0.63; Si -0.94 -2.87 -0.09; Hf -3.12 -0.29 0.73; Hf 2.60 2.03 0.20; O -3.19 1.26 -0.48; Si -1.25 1.47 2.91; Hf 2.93 -0.72 1.92"}, "highest_top": {"distance_from_the_lowest_site_Å": 0.5, "film's_bonds_changed_since_then": {"broken": {"Hf–O": 1}, "made": {"Hf–O": 1}}, "neighbours_Å": "O 1.98, O 2.01, O 2.17", "guest's_Bader_charge_e": 1.13, "cell's_moment_μB": 5.0, "guest's_Hirshfeld_moment_μB": 4.2, "highest_filled_level": {"over_the_film's_valence_edge_eV": 3.2, "share_on_the_guest": 0.03}, "film's_strain_energy_eV": 3.94, "atoms_within_3.6_Å_of_the_guest_xyz": "O -0.62 1.13 -1.51; O 1.97 -0.36 0.22; O -1.65 0.10 1.40; O 0.25 -2.78 -0.77; Hf 2.40 1.76 0.15; O -2.18 -2.08 -0.25; Si -1.52 0.97 2.79; O 2.18 1.69 -1.89; Hf -3.35 -0.76 0.54; Si 2.90 -1.49 -1.35; O -3.41 0.84 -0.59; Si -1.19 -3.36 -0.20; O -0.72 2.33 2.63; Hf -2.32 2.36 -1.38; Hf 0.44 1.78 -3.10"}, "hops": [{"top_eV": 1.7, "neighbours_at_the_top_Å": "O 1.98, O 2.01, O 2.17", "next_site_eV": 0.47, "neighbours_there_Å": "O 1.99, O 2.17, O 2.35, Hf 2.91, Hf 3.37", "guest_moves_Å": 0.9, "film's_largest_move_Å": 1.6, "lesser_sites_passed": 4}, {"top_eV": 1.48, "neighbours_at_the_top_Å": "O 2.08, O 2.09, Hf 2.95", "next_site_eV": 1.26, "neighbours_there_Å": "O 2.11, O 2.11, O 2.29, Hf 3.07", "guest_moves_Å": 3.0, "film's_largest_move_Å": 0.9}, {"top_eV": 1.59, "neighbours_at_the_top_Å": "O 2.31, O 2.51, O 2.54", "next_site_eV": 0.84, "neighbours_there_Å": "O 2.18, O 2.37, O 2.42, Hf 3.20", "guest_moves_Å": 3.1, "film's_largest_move_Å": 0.6}, {"top_eV": 1.39, "neighbours_at_the_top_Å": "O 2.01, O 2.21, Hf 2.94", "next_site_eV": 0.68, "neighbours_there_Å": "O 2.03, O 2.53, Hf 3.21", "guest_moves_Å": 4.8, "film's_largest_move_Å": 0.7, "lesser_sites_passed": 1}, {"top_eV": 1.63, "neighbours_at_the_top_Å": "O 2.17", "next_site_eV": 1.27, "neighbours_there_Å": "O 2.22, O 2.54, Hf 3.08", "guest_moves_Å": 3.3, "film's_largest_move_Å": 0.4}], "film's_bonds_changed_at_the_end": {"made": {"Si–O": 1}}, "lasting_change_in_the_film_eV": 0.0}}, "cell 3": {"search": "6 paths that a learned potential proposed, 356 pulls (6 of them drawing together atoms of the film that had lost a bond) and 13 bands met 121 sites and 34 converged saddles, in 12,352 force calls, of which the last 3,661 gained little or nothing.", "barrier_eV": {"r²SCAN": 1.45, "r²SCAN+rVV10": 1.47, "PBEsol": 1.35, "HSE06": 1.42, "DD-PBE0": 1.47}, "r²SCAN": {"lowest_site": {"film's_bonds_changed": {"broken": {"Hf–O": 3, "Si–O": 1}, "made": {"Hf–O": 4, "Si–Si": 1}}, "neighbours_Å": "O 2.12, O 2.16, O 2.17, O 2.22, O 2.23", "guest's_Bader_charge_e": 1.54, "cell's_moment_μB": 5.0, "guest's_Hirshfeld_moment_μB": 4.59, "highest_filled_level": {"over_the_film's_valence_edge_eV": 1.11, "share_on_the_guest": 0.62}, "lowest_empty_level": {"over_the_film's_valence_edge_eV": 4.68, "share_on_the_guest": 0.42}, "film's_strain_energy_eV": 8.39, "atoms_within_3.6_Å_of_the_guest_xyz": "O 0.60 -1.35 -1.51; O -1.82 -1.11 -0.37; O 0.79 1.95 0.55; O -0.63 1.37 -1.63; O 0.22 -1.58 1.56; O 2.65 0.23 1.11; Si 2.39 1.84 0.89; Hf 0.03 0.38 -3.20; Hf -1.13 -2.46 -1.78; O 1.99 0.54 -2.55; Hf -0.36 3.24 -0.73; Si -3.32 -0.54 -0.11; O -3.25 0.81 0.76; Si 1.32 -2.80 1.70"}, "highest_top": {"distance_from_the_lowest_site_Å": 6.6, "film's_bonds_changed_since_then": {"broken": {"Hf–O": 2}}, "neighbours_Å": "O 1.89, O 2.13, O 2.15", "guest's_Bader_charge_e": 1.51, "cell's_moment_μB": 5.0, "guest's_Hirshfeld_moment_μB": 4.63, "lowest_empty_level": {"over_the_film's_valence_edge_eV": 3.81, "share_on_the_guest": 0.78}, "film's_strain_energy_eV": 8.26, "atoms_within_3.6_Å_of_the_guest_xyz": "O 1.63 -0.40 0.88; O -0.62 0.79 -1.88; O -1.76 1.19 0.30; Si -2.20 0.66 -1.24; O -2.34 -0.90 -1.03; O 0.09 -3.02 1.04; Si -1.54 2.73 0.86; O 2.69 1.36 -1.26; Hf 1.95 -2.46 1.29; O -0.60 3.38 -0.25; O -1.74 0.38 3.00; Hf 3.50 0.20 0.09; Si -0.06 0.65 -3.48; O -0.74 2.65 2.27"}, "hops": [{"top_eV": 1.38, "neighbours_at_the_top_Å": "O 1.98, O 1.99, O 2.12", "next_site_eV": 0.45, "neighbours_there_Å": "O 2.04, O 2.06, O 2.09, O 2.39", "guest_moves_Å": 3.7, "film's_largest_move_Å": 0.8}, {"top_eV": 0.76, "neighbours_at_the_top_Å": "O 2.04, O 2.06, O 2.28, O 2.64", "next_site_eV": 0.37, "neighbours_there_Å": "O 2.11, O 2.12, O 2.20, O 2.25", "guest_moves_Å": 1.9, "film's_largest_move_Å": 0.4}, {"top_eV": 1.45, "neighbours_at_the_top_Å": "O 1.89, O 2.13, O 2.15", "next_site_eV": 0.55, "neighbours_there_Å": "O 2.05, O 2.07, O 2.10, O 2.22", "guest_moves_Å": 4.5, "film's_largest_move_Å": 0.5, "lesser_sites_passed": 1}, {"top_eV": 1.21, "neighbours_at_the_top_Å": "O 1.91, O 2.02, O 2.29, O 2.29", "next_site_eV": 0.69, "neighbours_there_Å": "O 2.03, O 2.07, O 2.08, O 2.25, O 2.38, O 2.45", "guest_moves_Å": 3.4, "film's_largest_move_Å": 0.5, "lesser_sites_passed": 1}], "film's_bonds_changed_at_the_end": {"broken": {"Hf–O": 1}}, "lasting_change_in_the_film_eV": 0.0}}}, "doubts": ["Some of these results are doubtful; see the notes after them."], "notes_on_the_results": {"doubts": ["In the single step over the highest top in cell 2, one of the film's atoms moves 1.0 Å, and the guest only 0.2 Å. That may be what frees the guest, or a lower chain may avoid it."]}, "run_times": ["further relaxations at one charge, in r²SCAN at the searches' cutoff, in our DFT code, 3 runs (109 atoms): 137 to 210 s each on one H100.", "a stretch of the search for hops, in r²SCAN at the searches' cutoff, in our DFT code, 6 runs (109 atoms): 668 to 4,058 s each on one H100.", "searches for saddles and their ends with a learned potential, and not DFT, 4 runs (109 atoms): 433 to 646 s each on one shared H100.", "saddles from proposed paths, in r²SCAN at the searches' cutoff, in our DFT code, 2 runs (109 atoms): 222 to 263 s each on one H100.", "bands that could complete a lower chain, in r²SCAN at the searches' cutoff, in our DFT code (109 atoms): 37 s on one H100.", "single points in r²SCAN, with the search for lower states, in our DFT code, 10 runs (108 to 109 atoms): 339 to 1,985 s each on 8 vCPUs (AMD EPYC 9755).", "single points in r²SCAN, then r²SCAN+rVV10, then PBEsol, with the search for lower states, in our DFT code, 8 runs (109 atoms): 269 to 443 s each on 8 vCPUs (AMD EPYC 9755).", "single points in HSE06, then DD-PBE0, with the search for lower states, in our DFT code, 8 runs (109 atoms): 32 to 49 s each on one H100.", "relaxations of the film with the guest taken out, in r²SCAN at the searches' cutoff, in our DFT code, 3 runs (108 atoms): 391 to 802 s each on 4 vCPUs (AMD EPYC 9755)."]}